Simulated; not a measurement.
{"formula": "YbSn3", "space_group": "Pm-3m", "property": "Mössbauer parameters", "of": {"nucleus": "119Sn"}, "method": {"name": "r²SCAN", "program": "dft", "known_error": "In our tests its isomer shifts missed 27 measured ones by 0.12 mm/s on average, and its splittings were typically a quarter off, and too large for tin(II)."}, "notes": ["The parameters are for atoms at rest. Velocities are for the γ ray of 23.87 keV. The splitting has the sign of eQVzz, for the excited level's tabulated quadrupole moment Q of −132 mb (Stone, IAEA, INDC(NDS)-0833, 2021).", "The isomer shift is against CaSnO₃ or SnO₂, from the density at the nucleus by a straight line that is fitted to the measured shifts of 27 sites. How well it ranks similar crystals hasn't been tested.", "Spin–orbit coupling is left out, which can move the gradients at and beside Yb and Sn. In our tests it moved some heavy elements' by next to nothing, and Bi's in Bi₂Se₃ by over half.", "The remaining notes are on the crystal's structure and ground state.", "r²SCAN binds trivalent Yb too weakly, by about 0.6 eV for each Yb atom beyond its usual error, and divalent YbCl₂ by 0.4, in our tests against measurement. It also puts Yb's filled 4f levels too high, which narrows the gap of a compound of divalent Yb or closes it."], "caution": "The crystal's structure or ground state is in some doubt; see the notes after the results.", "values": {"sites": {"Sn": {"isomer_shift_mm_per_s": 2.51, "quadrupole_splitting_mm_per_s": -1.19, "Vzz_1e21_V_per_m2": 14.3, "asymmetry": 0, "Vzz_axis": "along ⟨100⟩"}}}, "structure": {"cell": {"a": 4.683}, "sites": [["Yb", "1a", 0, 0, 0], ["Sn", "3c", 0, 0.5, 0.5]], "relaxed_in": "r²SCAN", "starting_structure": "a measured one from the Crystallography Open Database"}, "ground_state": {"method": "r²SCAN", "program": "dft", "energy_above_hull_meV_per_atom": 0, "magnetic_order": "none"}, "notes_on_the_results": {"notes": ["By Löwdin's projections, Sn's valence shell holds 1.43 s and 2.45 p electrons, of which the p orbital along the axis of Vzz holds 0.70 electrons, and the two across it 0.88 each on average. These counts move charge from anions to cations, so they compare only between sites with like neighbours, and to about 0.03 electron. In our tests an imbalance of under 0.2 electron followed the gradient poorly. In a few test crystals an s electron was worth about +3.6 mm/s of shift, and a p electron −0.4.", "The remaining notes are on the crystal's structure and ground state.", "Learned potentials relaxed some other structures of this formula and put them higher, and DFT didn't calculate them, so one may still be lower.", "Spin–orbit coupling takes the ground state's density of states at the Fermi level from 0.30 to 0.38 per eV per atom."]}, "run_times": {"this_property": ["r²SCAN single point with electric field gradients, 2 runs (4 atoms): 18 s (4,000 k-points) and 36 s (9,826 k-points) on 4 vCPUs (AMD EPYC).", "r²SCAN single point (4 atoms, 2,048 k-points): 15 s on 4 vCPUs (AMD EPYC).", "Together these used 4.6 vCPU-minutes."]}}